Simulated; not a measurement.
{"formula": "CaFe2CmO6", "space_group": "P-1", "property": "orbital make-up of the electronic states", "method": {"name": "r²SCAN+U (U = 2.5 eV on Fe), with Löwdin's projections of the states", "program": "our DFT code", "known_error": "In our tests on eleven compounds of Cr to Ni, VASP's U, which acts on other orbitals than our DFT code's, gave the d states 1 to 9 points more of the valence edge, in one made the lowest empty state another band's, and moved the d states' centre up by up to 0.4 eV and the anion's p down by up to 0.6 in the five where those were compared, while another choice of orbitals often changes a share by 10 to 60% of itself."}, "notes": ["Our DFT code projects the states on free atoms' orbitals, made orthogonal by Löwdin's method, and our own script averages over energy, so counts and shares are approximate.", "A shell's centre is the mean energy of the middle 80% of its filled states, over all its element's atoms, and its marks are the means around their 10% and 90% points. Its count includes its share of the bonds, so a formally empty shell has one too.", "What a shell has below the lowest energy that is counted, as in the 2s bands of N, O and F, is left out, so its count can be short.", "Energies are from the valence-band top, and states are counted down to −12 eV. A shell may have gaps between its marks, so its centre is a mean and needn't be a level. Weight in a distant band can pull a mark far out, and the centre too.", "The U lowers the filled states of the shell that it acts on and raises the empty ones, so these figures depend on its size.", "In reality the 5f states of Cm are much changed by spin–orbit coupling and by correlation, which are left out, so their figures are only a rough guide.", "The shares of the highest filled and the lowest empty state are means over any states that are degenerate with them. Those within 0.3 eV can differ, since a flatter band nearby can outweigh that state.", "The rest of the states lies in shells that aren't named, such as most elements' outer s, or in no orbital, as between the atoms. Most metals' empty p shells aren't projected on, so their neighbours' counts and shares take in part of that weight.", "The empty d shell of Ca is projected on for the shares, and not for the counts.", "The d shells of Ca and Cm are wide enough to take in part of the neighbours' states, so their weight in the filled states can be too high.", "The remaining notes are on the crystal's structure and ground state.", "Nearly all the compounds of Cm from which the hull is built are copies of like elements' compounds, so a missing competing phase is likelier than usual.", "The ground state's band edges weren't searched for again with spin–orbit coupling, so its gap with that may be too wide. The ground state's two gaps alone don't show whether spin–orbit coupling has inverted the bands.", "In our tests on oxides, the gap in r²SCAN with a U missed measured ones by 0.5 eV on average, and was about as often too wide as too narrow.", "r²SCAN+U can choose the wrong magnetic order, or give one to a crystal that really has none."], "caution": "The crystal's structure or ground state is in some doubt; see the notes after the results.", "values": {"filled_shells": {"Fe 3d": {"electrons_per_atom": 5.6, "centre_eV": -6.1, "lower_mark_eV": -7.4, "upper_mark_eV": -2.3}, "Cm 6d": {"electrons_per_atom": 1.2, "centre_eV": -3.55, "lower_mark_eV": -6.0, "upper_mark_eV": -1.6}, "Cm 5f": {"electrons_per_atom": 7.1, "centre_eV": -1.11, "lower_mark_eV": -2.5, "upper_mark_eV": -0.5}, "O 2p": {"electrons_per_atom": 5.1, "centre_eV": -2.99, "lower_mark_eV": -5.7, "upper_mark_eV": -1.1}}, "shares_within_0.3_eV_of_the_valence_band_top_percent": {"O 2p": 59, "Cm 5f": 22, "Fe 3d": 14, "Cm 6d": 1, "the rest": 3}, "shares_within_0.3_eV_of_the_conduction_band_bottom_percent": {"O 2p": 64, "Fe 3d": 27, "Cm 5f": 3, "Cm 6d": 1, "Ca 3d": 1, "the rest": 5}, "shares_of_the_highest_filled_state_percent": {"O 2p": 68, "Fe 3d": 17, "Cm 5f": 10, "Cm 6d": 1, "the rest": 3}, "shares_of_the_lowest_empty_state_percent": {"O 2p": 65, "Fe 3d": 22, "Cm 5f": 7, "Cm 6d": 1, "Ca 3d": 1, "the rest": 4}}, "structure": {"cell": {"a": 5.4, "b": 5.529, "c": 7.591, "alpha": 89.49, "beta": 90.24, "gamma": 91.6}, "sites": [["Ca", "2i", 0.0151, 0.55, 0.2491], ["Fe", "1a", 0, 0, 0], ["Fe", "1b", 0, 0, 0.5], ["Fe", "1e", 0.5, 0.5, 0], ["Fe", "1h", 0.5, 0.5, 0.5], ["Cm", "2i", 0.49, 0.0521, 0.2502], ["O", "2i", 0.0838, 0.0249, 0.7446], ["O", "2i", 0.2069, 0.2807, 0.4504], ["O", "2i", 0.2177, 0.2954, 0.0466], ["O", "2i", 0.2899, 0.8026, 0.0406], ["O", "2i", 0.3009, 0.7875, 0.4587], ["O", "2i", 0.4147, 0.5178, 0.7558]], "relaxed_in": "r²SCAN+U (U = 2.5 eV on Fe)", "starting_structure": "a guess, made by putting other elements into another crystal's structure, with its cell estimated from like compounds, by learned potentials and a fit to DFT's volumes"}, "ground_state": {"method": "r²SCAN+U", "program": "our DFT code", "energy_above_hull_meV_per_atom": 2, "magnetic_order": "antiferromagnetic"}, "notes_on_the_results": {"notes": ["The remaining notes are on the crystal's structure and ground state.", "The electrons with a U may settle in several states, and this is the lowest that a search found in this cell."]}, "run_times": {"this_property": ["Our DFT code, r²SCAN+U single point with density of states, 2 runs (40 atoms, 4×4×4 k-mesh, 448-point k-mesh for the density of states, spin-polarised): 7.4 min each on 16 vCPUs (Intel Xeon).", "Of these, the runs added for the analysis of the shells (methods run: r²SCAN+U) used 2.0 vCPU-hours.", "Of these, the runs added for the analysis of the band edges (methods run: r²SCAN+U) used 2.0 vCPU-hours.", "A calculation may also rest on runs that weren't added for it."]}}